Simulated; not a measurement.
{"formula": "Ca3CdS4", "space_group": "P4/mmm", "property": "orbital make-up of the electronic states", "method": {"name": "r²SCAN, with Löwdin's projections of the states", "program": "our DFT code", "known_error": "In our tests on 61 crystals, our DFT code and VASP agreed within 0.05 eV on a centre and 1 point on a share nine times in ten, but another choice of orbitals often changes a share by 10 to 60% of itself, and typically moves a centre by 0.1 eV, or by 0.3 for an early metal's d and 0.7 for a metal's p."}, "notes": ["Our DFT code projects the states on free atoms' orbitals, made orthogonal by Löwdin's method, and our own script averages over energy, so counts and shares are approximate.", "A shell's centre is the mean energy of the middle 80% of its filled states, over all its element's atoms, and its marks are the means around their 10% and 90% points. Its count includes its share of the bonds, so a formally empty shell has one too.", "In our tests against measurement (in arXiv:1505.05245 and arXiv:2007.11150), r²SCAN put the d states of Zn and Cd 1.6 to 3.2 eV too high.", "Energies are from the valence-band top, and states are counted down to −17 eV. A shell may have gaps between its marks, so its centre is a mean and needn't be a level. Weight in a distant band can pull a mark far out, and the centre too.", "The shares of the highest filled and the lowest empty state are means over any states that are degenerate with them. Those within 0.3 eV can differ, since a flatter band nearby can outweigh that state.", "The empty d shell of Ca is projected on for the shares, and not for the counts.", "The d shell of Ca is wide enough to take in part of the neighbours' states, so its weight in the filled states can be too high.", "The remaining notes are on the crystal's structure and ground state.", "The gap in r²SCAN is typically 20 to 30% too narrow, by our tests."], "caution": "Some of these results are doubtful; see the notes after them.", "values": {"filled_shells": {"Cd 4d": {"electrons_per_atom": 10.0, "centre_eV": -7.62, "lower_mark_eV": -7.8, "upper_mark_eV": -7.5}, "S 3p": {"electrons_per_atom": 5.4, "centre_eV": -1.67, "lower_mark_eV": -3.0, "upper_mark_eV": -0.6}}, "shares_within_0.3_eV_of_the_valence_band_top_percent": {"S 3p": 91, "Cd 4d": 4, "Ca 3d": 3, "the rest": 2}, "shares_within_0.3_eV_of_the_conduction_band_bottom_percent": {"S 3p": 18, "Ca 3d": 7, "the rest": 74}, "shares_of_the_highest_filled_state_percent": {"S 3p": 92, "Cd 4d": 5, "Ca 3d": 3, "the rest": 1}, "shares_of_the_lowest_empty_state_percent": {"S 3p": 12, "Ca 3d": 5, "the rest": 83}}, "structure": {"cell": {"a": 3.992, "c": 11.254}, "sites": [["Ca", "1a", 0, 0, 0], ["Ca", "2h", 0.5, 0.5, 0.2545], ["Cd", "1b", 0, 0, 0.5], ["S", "1c", 0.5, 0.5, 0], ["S", "1d", 0.5, 0.5, 0.5], ["S", "2g", 0, 0, 0.2549]], "relaxed_in": "r²SCAN", "starting_structure": "a calculated one from the Alexandria database"}, "ground_state": {"method": "r²SCAN", "program": "our DFT code", "energy_above_hull_meV_per_atom": 34, "magnetic_order": "none"}, "notes_on_the_results": {"notes": ["The rest of the states lies in shells that aren't named, such as most elements' outer s, or in no orbital, as between the atoms. At the conduction-band bottom it is so large that the named shells are a poor description. Most metals' empty p shells aren't projected on, so their neighbours' counts and shares take in part of that weight."]}, "run_times": {"this_property": ["Our DFT code, r²SCAN single point with density of states, 2 runs (8 atoms, 147 k-points, 980-point k-mesh for the density of states): 7 to 8 s each on 16 vCPUs (Intel Xeon).", "Of these, the runs added for the analysis of the shells (methods run: r²SCAN) used 2.1 vCPU-minutes.", "Of these, the runs added for the analysis of the band edges (methods run: r²SCAN) used 1.9 vCPU-minutes.", "A calculation may also rest on runs that weren't added for it."]}}